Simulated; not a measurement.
{"formula": "(NH4)2Mo4O13", "space_group": "P-1", "property": "orbital make-up of the electronic states", "method": {"name": "r²SCAN+rVV10, with Löwdin's projections of the states", "program": "our DFT code", "known_error": "In our tests on 61 crystals, our DFT code and VASP agreed within 0.05 eV on a centre and 1 point on a share nine times in ten, but another choice of orbitals often changes a share by 10 to 60% of itself, and typically moves a centre by 0.1 eV, or by 0.3 for an early metal's d and 0.7 for a metal's p."}, "notes": ["Our DFT code projects the states on free atoms' orbitals, made orthogonal by Löwdin's method, and our own script averages over energy, so counts and shares are approximate.", "A shell's centre is the mean energy of the middle 80% of its filled states, over all its element's atoms, and its marks are the means around their 10% and 90% points. Its count includes its share of the bonds, so a formally empty shell has one too.", "What a shell has below the lowest energy that is counted, as in the 2s bands of N, O and F, is left out, so its count can be short.", "Energies are from the valence-band top, and states are counted down to −12 eV. A shell may have gaps between its marks, so its centre is a mean and needn't be a level. Weight in a distant band can pull a mark far out, and the centre too.", "The shares of the highest filled and the lowest empty state are means over any states that are degenerate with them. Those within 0.3 eV can differ, since a flatter band nearby can outweigh that state.", "The rest of the states lies in shells that aren't named, such as most elements' outer s, or in no orbital, as between the atoms. Most metals' empty p shells aren't projected on, so their neighbours' counts and shares take in part of that weight.", "The remaining notes are on the crystal's structure and ground state.", "In a wide-gap oxide of Ti, V, Nb, Ta, Mo or W, the gap in r²SCAN+rVV10 is typically 0 to 15% below the measured edge of absorption, by our tests."], "values": {"filled_shells": {"N 2p": {"electrons_per_atom": 4.2, "centre_eV": -6.51, "lower_mark_eV": -6.8, "upper_mark_eV": -4.6}, "H 1s": {"electrons_per_atom": 0.4, "centre_eV": -6.56, "lower_mark_eV": -6.8, "upper_mark_eV": -6.1}, "Mo 4d": {"electrons_per_atom": 3.4, "centre_eV": -3.61, "lower_mark_eV": -5.1, "upper_mark_eV": -2.1}, "O 2p": {"electrons_per_atom": 4.7, "centre_eV": -1.99, "lower_mark_eV": -4.6, "upper_mark_eV": -0.3}}, "shares_within_0.3_eV_of_the_valence_band_top_percent": {"O 2p": 97, "Mo 4d": 1, "N 2p": 1, "the rest": 2}, "shares_within_0.3_eV_of_the_conduction_band_bottom_percent": {"Mo 4d": 63, "O 2p": 31, "the rest": 5}, "shares_of_the_highest_filled_state_percent": {"O 2p": 98, "Mo 4d": 1, "the rest": 1}, "shares_of_the_lowest_empty_state_percent": {"Mo 4d": 64, "O 2p": 30, "H 1s": 1, "the rest": 5}}, "structure": {"cell": {"a": 8.222, "b": 8.239, "c": 10.104, "alpha": 104.18, "beta": 105.66, "gamma": 109.33}, "sites": [["N", "2i", 0.1268, 0.0743, 0.3178], ["N", "2i", 0.1825, 0.6439, 0.4206], ["H", "2i", 0.0522, 0.1392, 0.2723], ["H", "2i", 0.1125, 0.0756, 0.4152], ["H", "2i", 0.0797, 0.9409, 0.2475], ["H", "2i", 0.0861, 0.6116, 0.3182], ["H", "2i", 0.1485, 0.5327, 0.4531], ["H", "2i", 0.1824, 0.7557, 0.4934], ["H", "2i", 0.265, 0.146, 0.3361], ["H", "2i", 0.3125, 0.675, 0.4155], ["Mo", "2i", 0.2716, 0.4587, 0.9633], ["Mo", "2i", 0.2732, 0.854, 0.9504], ["Mo", "2i", 0.4188, 0.5071, 0.7047], ["Mo", "2i", 0.4404, 0.1181, 0.7236], ["O", "2i", 0.044, 0.3356, 0.8422], ["O", "2i", 0.0761, 0.7301, 0.7912], ["O", "2i", 0.1922, 0.3853, 0.5758], ["O", "2i", 0.2084, 0.9875, 0.6093], ["O", "2i", 0.2126, 0.9961, 0.0578], ["O", "2i", 0.2795, 0.6962, 0.07], ["O", "2i", 0.2928, 0.3801, 0.1088], ["O", "2i", 0.3738, 0.6422, 0.8589], ["O", "2i", 0.3978, 0.3494, 0.8662], ["O", "2i", 0.4294, 0.0192, 0.8825], ["O", "2i", 0.4434, 0.9891, 0.3497], ["O", "2i", 0.4774, 0.3382, 0.3651], ["O", "2i", 0.4968, 0.6854, 0.3462]], "relaxed_in": "r²SCAN+rVV10", "starting_structure": "a measured one from the Crystallography Open Database"}, "ground_state": {"method": "r²SCAN+rVV10", "program": "our DFT code", "energy_above_hull_meV_per_atom": 0, "magnetic_order": "none"}, "run_times": {"this_property": ["Our DFT code, r²SCAN+rVV10 single point with density of states (54 atoms, 48 k-points, 384-point k-mesh for the density of states): 3.5 min on 16 vCPUs (AMD EPYC)."]}}